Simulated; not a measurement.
{"formula": "Y2ScN3", "space_group": "P-3m1", "property": "point defect", "of": {"defect": "O on N's site", "site": ["N", "1b", 0, 0, 0.5]}, "method": {"name": "HSE06 supercell at one k-point, with the atoms held where r²SCAN left them after a search in PBEsol, and corrected for its size", "program": "VASP 6.6.1, with our DFT code for the band gap and the permittivities, and pydefect 0.10.1 for the correction", "known_error": "Twenty donors' levels were 0.13 eV from measured ones on average, but the eight deeper than 0.1 eV were 0.3 off and the worst 1.2."}, "notes": ["Only the nearest neighbours are listed, so longer bonds may be left out.", "A shallow level's depth isn't the hybrid's own, since the model takes its mass and permittivity from the study in r²SCAN."], "caution": "Some of these results are doubtful; see the notes after them.", "values": {"host_band_gap_eV": 0.99, "stable_charges": [1, 0], "further_charges_may_be_stable": true, "transition_levels": [{"charges": "+1/0", "above_valence_band_eV": 0.99, "below_conduction_band_eV": 0.0, "kind": "shallow donor"}]}, "structure": {"cell": {"a": 3.373, "c": 8.256}, "sites": [["Y", "2d", "1/3", "2/3", 0.3266], ["Sc", "1a", 0, 0, 0], ["N", "1b", 0, 0, 0.5], ["N", "2d", "1/3", "2/3", 0.8458]], "relaxed_in": "r²SCAN", "starting_structure": "a calculated one from the Open Quantum Materials Database"}, "ground_state": {"method": "r²SCAN", "program": "our DFT code", "energy_above_hull_meV_per_atom": 51, "magnetic_order": "none"}, "notes_on_the_results": {"notes": ["Charges from +1 to −1 were calculated, in a supercell of 54 atoms whose images lie 10.1 Å apart. There, at one mean-value k-point, away from Γ, VASP relaxed ten defect structures with PBEsol, and then, with r²SCAN, the best at each charge that the defect held. A relaxation stops, often at its first step in the second functional, once it is predicted to gain under 4 meV more in the first or 8 meV in the second, and that gain is counted. One that runs out of steps may have up to 50 meV left. The size correction (after Kumagai and Oba) uses a static permittivity of 67 to 70 by axis. Of two sites it is on the one that is lowest at a charge of +1, by 0.10 eV in PBEsol. Its other charges were started only there, and on another site its levels may differ.", "VASP then ran HSE06 on two of the defect's structures and on the perfect cell, with the atoms held. Those are the states that were stable in r²SCAN or might become so, and the hybrid hasn't tested any other charge. The valence-band top is the perfect cell's highest level, moved by r²SCAN's step from its k-point to the true top, and the gap of 1.0 eV is HSE06's by our DFT code.", "As the Fermi level rises through the gap, the defect's charge goes from +1 to 0. (+1/0) is shallow: no deeper state of its electron was found, and a hydrogen-like model with a calculated band mass of 0.24 free-electron masses binds it by under 0.01 eV. No negative state was found to be stable in the gap.", "Counting from the valence-band top, the study from r²SCAN's energies, in the same gap, has (+1/0) shallow, under 0.01 eV from the conduction-band bottom by a hydrogen-like model.", "At a charge of +1, it has 6 Y at 2.45 Å, where N had 6 Y at 2.42 Å.", "In HSE06 some of the charge is in a band at a charge of 0, so that state is left out.", "At a charge of −1 the extra electrons spread widely from each of the search's usual starting structures that settled in PBEsol, whose conduction band lies too low. So three distorted starting structures were relaxed again at a k-point where that band lies 0.19 eV higher. None gave a settled structure with those electrons localised in the gap. A DX centre isn't ruled out.", "These further numbers aren't settled. A state at a charge of 0 isn't counted, since some of the charge is in a band. If it is counted, then by HSE06's own states, at +1 and 0, (+1/0) lies 1.09 eV inside the conduction band. The energy of so spread an electron depends on the cell. At its one k-point, the perfect crystal's lowest empty level lies 1.36 eV above the conduction-band bottom, and the electron gains up to 0.18 eV by exchange with itself.", "The remaining notes are on the crystal's structure and ground state.", "In r²SCAN, a gap as narrow as this crystal's is often half the real one, or less."]}, "run_times": {"this_property": ["Our DFT code, r²SCAN single point (6 atoms, 144 k-points): 4 s on 4 vCPUs (Intel Xeon 6975P-C).", "Our DFT code, HSE06 single point with band energies (6 atoms, 243 k-points, bands at 1 k-point): 21 s on 16 vCPUs (AMD EPYC).", "Our DFT code, r²SCAN single point with band energies (6 atoms, 243 k-points, bands at 4 k-points): 7 s on 4 vCPUs (Intel Xeon Platinum 8488C).", "Our DFT code, r²SCAN DFPT Γ-point phonons, permittivity and Born charges with their ground state (6 atoms, 243 k-points, 1,125-point k-mesh for the density and further k-points of its own for the field's response): 87 s on 4 vCPUs (AMD EPYC 9R45).", "pydefect, finite-size charge corrections, 10 runs: 1 to 3 s each on 4 vCPUs (AMD EPYC), summing to 22 s.", "Its runs, timed or not, include those on the perfect crystal, and the semilocal search for the defect's structures."]}}